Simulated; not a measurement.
{"formula": "Cu2V2O7", "space_group": "C2/c", "property": "lattice thermal conductivity", "of": {"temperature_K": 600}, "method": {"name": "the phonons' Boltzmann equation with three-phonon, four-phonon and isotope scattering but none by spins, and wave-like tunnelling between branches, on forces from r²SCAN", "program": "The DFT code, phono3py 4.13 and FourPhonon 1.3, with our own scripts for the force constants", "known_error": "In our tests near 300 K, some in PBEsol, crystals that were too anharmonic for this method or had imaginary modes came out at 0.3 to 4 times the measured value."}, "notes": ["The forces are those of the antiferromagnetic state that was calculated, at 0 K. Heat that the spins carry is left out, and so is their scattering of phonons. That scattering would lower the lattice's part, above all where the spins are disordered. In our test at 300 K, MnF₂, MnO and MnTe, and NiO and Fe₂O₃ with a U, came out at 0.7 to 1.4 times their measured conductivities, but Cr₂O₃ at 3.4 times.", "An element's sites are numbered in the order in which the structure lists them.", "Wavevectors q are in the reciprocal axes of the conventional cell.", "The remaining notes are on the crystal's structure and ground state.", "r²SCAN can choose the wrong magnetic order, or give one to a crystal that really has none."], "caution": "Some of these results are doubtful; see the notes after them.", "structure": {"cell": {"a": 7.75, "b": 7.951, "c": 10.087, "beta": 109.86}, "sites": [["Cu", "8f", 0.1889, 0.0714, 0.4856], ["V", "8f", 0.2211, 0.2797, 0.7861], ["O", "4e", 0, 0.6307, 0.25], ["O", "8f", 0.1237, 0.0903, 0.1023], ["O", "8f", 0.2741, 0.405, 0.1371], ["O", "8f", 0.2394, 0.2512, 0.3731]], "relaxed_in": "r²SCAN", "starting_structure": "a calculated one from the Materials Project"}, "values": {"conductivity_W_per_m_K": null}, "ground_state": {"method": "r²SCAN", "program": "dft", "energy_above_hull_meV_per_atom": 0, "magnetic_order": "antiferromagnetic"}, "notes_on_the_results": {"notes": ["The conductivity isn't settled, since the calculation gives its phonons a mean width of 12.5% of their frequencies, which is too wide for the method, whose limit is 8%. That width may be the method's error, since the crystal has stiff bonds, with phonons up to 1000 cm⁻¹, and where such bonds swing, as in a molecular ion, this method can overstate four-phonon scattering. Without four-phonon scattering, whose calculated rates are unsure once they are so high, the mean width would be 5.4%. The fitted force constants give no imaginary phonon.", "The solution itself came to 1.32 W/(m K), as a mean over directions. That and the figures below may be far off, and count as no values. In our tests, crystals that were too anharmonic mostly came out at 0.4 to 0.9 times their measured conductivities, but CuI at 4 times. The force constants were fitted to the forces in 70 randomly displaced supercells, with Born charges found by perturbation theory with PBEsol+U, on the crystal as relaxed in that, with a U of 7 eV on Cu and 2.4 eV on V.", "By direction, the solution came to 1.01 W/(m K) along a, 1.43 along b and 1.68 along c, and its principal values are 0.84, 1.43 and 1.70. The lowest lies 7° from the normal to b and c.", "The heat capacity is 2.83 MJ/(m³ K). In displacements as large as classical thermal motion's, the cubic forces are 22% of the harmonic ones. The strongest bonds set that figure, which says little of a loosely held atom. Over all the modes, most of which carry little heat, the phonons' widths are on average 12.5% of their frequencies, and would be 5.4% without four-phonon scattering. Four-phonon collisions make 44% of the scattering of those that carry the heat.", "Half of the heat is carried by phonons below 86 cm⁻¹, and nine tenths below 700, in a spectrum that reaches 1000 and whose widest gap runs from 587 to 668. Half is carried by free paths of over 1.0 nm, in modes that hold 1.9% of the heat capacity. Half is carried by phonons that are faster than 2.4 km/s, and half by those that live longer than 0.43 ps. These medians follow whichever modes still carry the heat, so more scattering can raise them. Those figures are of the mean over directions. In the worst one, half of the heat is carried by modes that hold 0.20% of the heat capacity, and the carriers' velocities have a median component that way of 1.7 km/s, and their lifetimes a median of 1.8 ps. In the best, those are 1.8%, 1.9 km/s and 0.36 ps.", "By frequency, in steps of 100 cm⁻¹ from zero, the shares of the heat are 52, 21, 8, 4, 2, 0, 2 and 7%, with 3% above 800. By branch, counted from the lowest at each wavevector, the first 6 carry 21, 20, 7, 1, 1 and 1%, and the other 60 together 50%.", "These are the 8 modes with the largest shares of the heat on this mesh of 250 wavevectors, each with its number of equivalent wavevectors, its frequency, speed and lifetime, and their joint share: branch 1 at q = (0, 0, 1/5), ×2, 17 cm⁻¹, 3.2 km/s, 12 ps, 3.9%; branch 2 at q = (0, 1/5, 0), ×2, 34 cm⁻¹, 4.1 km/s, 5.7 ps, 3.8%; branch 2 at q = (0, 0, 1/5), ×2, 27 cm⁻¹, 3.8 km/s, 8.5 ps, 3.7%; branch 2 at q = (1/5, 1/5, 0), ×4, 37 cm⁻¹, 3.8 km/s, 3.4 ps, 3.2%; branch 1 at q = (1/5, 0, 0), ×2, 18 cm⁻¹, 2.5 km/s, 12 ps, 2.9%; branch 3 at q = (0, 0, 1/5), ×2, 46 cm⁻¹, 6.6 km/s, 2.0 ps, 2.7%; branch 1 at q = (1/5, 0, −1/5), ×2, 27 cm⁻¹, 3.7 km/s, 4.1 ps, 2.2%; branch 2 at q = (1/5, 0, 0), ×2, 19 cm⁻¹, 2.1 km/s, 11 ps, 2.0%. The modes nearest Γ also stand for the longer waves that the mesh misses, so their shares, and those of the lowest frequencies, depend on the mesh. The four-phonon rates are sampled at random, so the lifetime and share of a mode that is scattered mostly that way can be far off.", "It would be 51% higher without four-phonon scattering, the same with one isotope of each element, and the same by relaxation times, which treat every collision as resisting the flow. Tunnelling between modes gives 58% of it, or 0.77 W/(m K), which is left out of the shares of the heat above. Our own correction for the longest sound waves, which phono3py's mesh samples poorly, gives 5% of the conductivity. In grains of 100 nm, whose walls scatter every phonon, it is 1.28 W/(m K), or 97% as much. That includes 0.77 W/(m K) of tunnelling, which was calculated again with the walls' scattering added to the modes' widths. Of the heat in those grains, tunnelling aside, half is carried below 104 cm⁻¹ and nine tenths below 708, and the lowest three branches carry 44%. With tunnelling, the conductivity within such a grain is 0.97 W/(m K) along a, 1.40 along b and 1.64 along c. Tunnelling isn't calculated again for the mean values without four-phonon scattering and with one isotope of each element, but is held at 0.77 W/(m K).", "By the fitted force constants, the lowest optical mode at Γ is 58 cm⁻¹, with 81% of its kinetic energy on O (49% on O3 and 16% on O1) and 15% on V; and the lowest mode of the waves that double the cell, at q = (0, 0, 1/2), is 42 cm⁻¹, moving the atoms mostly along a, with 39% of its kinetic energy on Cu, 33% on O (14% on O4) and 28% on V. A mode can be low because its atoms are heavy, so these shares needn't show which atom is held most loosely.", "At 600 K its phonons are strongly damped. Heat then also shifts their frequencies, which is left out, and can change the value by a third or more. The widths and the four-phonon share may be too high, and the conductivity too low, since the crystal has stiff bonds, with phonons up to 1000 cm⁻¹, and where such bonds swing, as in a molecular ion, this method can overstate four-phonon scattering.", "A separate calculation of its harmonic spectrum, by frozen waves, found no imaginary mode at its own wavevectors.", "The remaining notes are on the crystal's structure and ground state.", "The crystal's relaxation moved far from the starting structure.", "Without a U, the gap in r²SCAN of a compound with moments on an open d shell can be several times too narrow."]}, "run_times": {"this_property": ["Drawing of randomly displaced supercells: 2 s on 4 vCPUs (AMD EPYC).", "r²SCAN single point, 74 runs (spin-polarised): from 20 s (66 atoms, 6 k-points) to 95 s (110 atoms, 12 k-points) on 16 vCPUs (AMD EPYC), summing to 57 min.", "PBEsol+U single point, 4 runs (22 atoms, spin-polarised): from 17 s (24 k-points, light settings) to 33 s (30 k-points) on 4 vCPUs (AMD EPYC), summing to 96 s.", "PBEsol+U single point (22 atoms, 144 k-points, spin-polarised): 28 s on 16 vCPUs (AMD EPYC).", "PBEsol+U search for the lowest filling of the orbitals, 2 runs (22 atoms, 9 k-points, spin-polarised, light settings): 16 to 30 s each on 4 vCPUs (AMD EPYC).", "PBEsol+U relaxation (22 atoms, 30 k-points, spin-polarised, 8 steps): 23 s on 16 vCPUs (AMD EPYC).", "PBEsol+U single point with band energies, 3 runs (22 atoms, 144 k-points, spin-polarised): from 21 s (bands at 10 k-points) to 54 s (bands at 79 k-points) on 16 vCPUs (AMD EPYC), summing to 1.8 min.", "PBEsol+U DFPT permittivity and Born charges with their ground state (22 atoms, 48 k-points, further k-points of its own for the field's response, spin-polarised): 59 s on 16 vCPUs (AMD EPYC).", "phono3py and FourPhonon, phonon Boltzmann transport with three-phonon scattering and randomly sampled four-phonon processes, after a fit of force constants to given forces (22 atoms, 250 three-phonon q-points): 5.2 min on 16 vCPUs (AMD EPYC).", "Together these used 18 vCPU-hours."]}}